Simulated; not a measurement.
{"formula": "CaZn2Br6·6H2O", "space_group": "C2/m", "property": "refractive index and optical absorption", "method": {"name": "r²SCAN+rVV10 by independent particles, moved to HSE06's gap, without excitons, local fields, phonons or spin–orbit coupling", "program": "dft", "known_error": "In our tests on three crystals of molecules or rare-gas atoms the refractive index was 6 to 9% too high, partly because their relaxed cells are denser than the measured ones."}, "notes": ["The onsets rest on HSE06's gap, which is too narrow in such crystals, and leave out excitons, which lower a real edge and so take back much of that error, or reverse it. In our two tests, that gap lay 0.3 and 0.4 eV above the measured edge of absorption.", "The remaining notes are on the crystal's structure and ground state.", "In a crystal of molecules, the gap in r²SCAN+rVV10 was typically 35 to 45% narrower than by G₀W₀ in our tests."], "caution": "Some of these results are doubtful; see the notes after them.", "values": {"refractive_index_at_long_wavelengths": 1.69, "electronic_permittivity": 2.85, "refractive_index_at_589_nm": 1.72, "refractive_index_at_589_nm_by_polarisation": {"at 14° from c": 1.69, "along b": 1.72, "at 37° from a": 1.73}, "birefringence_at_long_wavelengths": 0.038, "birefringence_at_589_nm": 0.04, "abbe_number": 36, "onset_of_direct_absorption_at_1_per_μm_eV": 5.09, "onset_above_band_gap_eV": 0.07, "onset_of_direct_absorption_at_10_per_μm_eV": 5.72, "direct_absorption_at_589_nm_per_μm": 0, "efficiency_of_an_ideal_solar_cell_0.5_μm_thick_by_direct_absorption_percent": 0.0}, "structure": {"cell": {"a": 13.158, "b": 10.424, "c": 13.333, "beta": 112.78}, "sites": [["Ca", "4i", 0.0483, 0, 0.2074], ["Zn", "4i", 0.2793, 0, 0.6569], ["Zn", "4i", 0.4594, 0, 0.1942], ["O", "4i", 0.1381, 0, 0.9136], ["O", "4i", 0.2392, 0, 0.3191], ["O", "8j", 0.0405, 0.1547, 0.3311], ["O", "8j", 0.1051, 0.1642, 0.121], ["H", "8j", 0.0285, 0.1812, 0.6647], ["H", "8j", 0.076, 0.2504, 0.1134], ["H", "8j", 0.0942, 0.1635, 0.4053], ["H", "8j", 0.182, 0.074, 0.9485], ["H", "8j", 0.1814, 0.1743, 0.129], ["H", "8j", 0.2189, 0.4248, 0.6456], ["Br", "4i", 0.3773, 0, 0.8574], ["Br", "4i", 0.4431, 0, 0.6087], ["Br", "8j", 0.1444, 0.3143, 0.8809], ["Br", "8j", 0.1778, 0.193, 0.5996]], "relaxed_in": "r²SCAN+rVV10", "starting_structure": "a calculated one from the Materials Project"}, "ground_state": {"method": "r²SCAN+rVV10", "program": "dft", "energy_above_hull_meV_per_atom": 12, "magnetic_order": "none"}, "notes_on_the_results": {"notes": ["Every transition is moved up by 0.77 eV, which makes the least direct gap 5.02 eV, as in HSE06. That is also its band gap.", "The transition across r²SCAN+rVV10's least direct gap, at Γ, is allowed: its Kane energy 2|p|²/m is 2.24 eV, as a mean over polarisations.", "Some polarisation reaches 1 per μm at 5.03 eV, and at 5.28 eV all of them do, a spread of 0.25 eV. The first polarisation lies at 6° from c and the last nearly perpendicular to the bc plane, 88° apart.", "Up to 12 eV, the mean ε₂, smoothed by 0.1 eV, has peaks of 2.0 at 6.6 eV and 4.1 at 9.6 eV.", "Spin–orbit coupling, which is left out, narrows the band gap by 0.08 eV, and may move the onsets by as much.", "The remaining notes are on the crystal's structure and ground state.", "The crystal's relaxation moved far from the starting structure."]}, "run_times": {"this_property": ["HSE06 single point with band energies (54 atoms, 9 k-points, bands at 6 k-points): 48 s on 32 vCPUs (Intel Xeon).", "r²SCAN+rVV10 single point with independent-particle optics (54 atoms, 30 k-points, 307 bands, k·p interpolation between the k-points): 1.9 min on 16 vCPUs (Intel Xeon).", "r²SCAN+rVV10 single point with independent-particle optics (54 atoms, 30 k-points, 1 k-point for the optics, 107 empty bands): 52 s on 16 vCPUs (Intel Xeon).", "Together these used 70 vCPU-minutes."]}}